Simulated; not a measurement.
{"formula": "SbSe2", "space_group": "C2/m", "property": "phonon spectrum", "method": {"name": "harmonic phonons by finite displacements in r²SCAN+rVV10", "program": "The DFT code for the forces and phonopy 4.13 for the interpolation, with our own scripts for the force constants and sums", "known_error": "In our tests of r²SCAN on insulators without moments, the highest optical frequency at Γ, without any longitudinal shift, was typically 1.3% from the measured one (91 crystals) and the entropy at 298 K 1.2% (62), with nine in ten within about 6 and 4%, but one soft polar mode was 30% too low."}, "notes": ["The force constants are from frozen waves at 14 distinct wavevectors, on a superlattice that is at least 15 Å across.", "The LO–TO splitting is from Born charges and ε∞ found by perturbation theory with r²SCAN.", "The sums over the modes are given whether or not the crystal survives to each temperature, and leave out anharmonicity and thermal expansion.", "An instability between the calculated wavevectors could be missed, as could a weak one to a uniform strain.", "The Debye temperature is that of a Debye spectrum with the same mean frequency, and can lie far from the usual one, which rests on the sound waves.", "Wavevectors q are in the reciprocal axes of the conventional cell.", "The values leave out spin–orbit coupling.", "The remaining notes are on the crystal's structure and ground state.", "Without spin–orbit coupling, a narrow gap in r²SCAN+rVV10 of a compound of Sb, Te, Hg or Tl can be too wide as well as too narrow."], "caution": "Some of these results are doubtful; see the notes after them.", "values": {"has_imaginary_modes": false, "highest_frequency_cm-1": 264, "optical_frequencies_at_gamma_cm-1": [41, 51, 56, 70, 82, 104, 112, 136, 137, 146, 158, 171, 216, 221, 264], "frequencies_at_zone_boundary_cm-1": {"q = (1, 0, 0)": [19, 30, 31, 39, 73, 75, 78, 80, 109, 121, 126, 144, 144, 152, 193, 220, 241, 262], "q = (1, 0, 1/2)": [21, 31, 41, 43, 46, 54, 64, 92, 114, 114, 131, 139, 155, 158, 171, 220, 235, 263], "q = (0, 0, 1/2)": [23, 30, 33, 37, 60, 74, 75, 82, 102, 120, 125, 141, 143, 171, 193, 216, 226, 261], "q = (1/2, 1/2, 1/2)": [41, 52, 57, 64, 70, 79, 84, 102, 104, 124, 129, 134, 141, 147, 160, 221, 222, 262], "q = (1/2, 1/2, 0)": [46, 50, 54, 68, 69, 74, 85, 103, 105, 119, 127, 134, 136, 149, 173, 220, 224, 262]}, "dispersion_cm-1": {"(ζ, 0, 0)": {"ζ = 0": [0, 0, 0, 41, 51, 56, 70, 82, 104, 112, 137, 138, 154, 158, 171, 216, 235, 264], "ζ = 1/4*": [13, 14, 25, 45, 50, 51, 72, 85, 104, 112, 137, 138, 152, 158, 175, 217, 236, 263], "ζ = 1/2": [20, 23, 37, 42, 49, 61, 76, 87, 106, 114, 134, 139, 149, 156, 183, 218, 238, 262], "ζ = 3/4*": [23, 25, 36, 37, 64, 70, 80, 83, 109, 118, 130, 142, 146, 153, 190, 220, 240, 262], "ζ = 1": [19, 30, 31, 39, 73, 75, 78, 80, 109, 121, 126, 144, 144, 152, 193, 220, 241, 262]}, "(0, ζ, 0)": {"ζ = 0": [0, 0, 0, 51, 56, 70, 82, 104, 111, 136, 137, 146, 158, 170, 171, 216, 221, 264], "ζ = 1/4*": [25, 43, 58, 66, 67, 78, 98, 108, 110, 128, 132, 134, 135, 148, 178, 218, 223, 261], "ζ = 1/2": [46, 50, 54, 64, 71, 76, 83, 106, 106, 120, 126, 135, 136, 148, 171, 221, 223, 262], "ζ = 3/4*": [34, 39, 61, 61, 73, 82, 85, 109, 113, 126, 127, 130, 132, 148, 163, 220, 232, 262], "ζ = 1": [19, 30, 31, 39, 73, 75, 78, 80, 109, 121, 126, 144, 144, 152, 193, 220, 241, 262]}, "(0, 0, ζ)": {"ζ = 0": [0, 0, 0, 41, 51, 56, 70, 82, 104, 112, 137, 137, 158, 171, 185, 216, 223, 264], "ζ = 1/8*": [8, 9, 19, 44, 50, 52, 72, 84, 103, 112, 136, 136, 158, 169, 187, 216, 223, 263], "ζ = 1/4*": [15, 18, 36, 44, 46, 56, 76, 85, 103, 113, 133, 136, 154, 169, 190, 216, 224, 262], "ζ = 3/8*": [20, 25, 37, 40, 53, 66, 78, 84, 102, 117, 129, 138, 148, 170, 192, 216, 225, 262], "ζ = 1/2": [23, 30, 33, 37, 60, 74, 75, 82, 102, 120, 125, 141, 143, 171, 193, 216, 226, 261]}}, "density_of_states": {"bin_width_cm-1": 20, "percent_of_modes": [1, 6, 13, 13, 8, 11, 17, 9, 5, 1, 4, 7, 0, 6]}, "mean_frequency_cm-1": 121, "mean_frequency_by_element_cm-1": {"Sb": 103, "Se": 130}, "debye_temperature_of_the_mean_frequency_K": 232, "widest_gap_cm-1": 22, "branch_groups": [{"branches": 15, "range_cm-1": [0, 194], "kinetic_energy_percent": {"Se": 65, "Sb": 35}}, {"branches": 2, "range_cm-1": [216, 241], "kinetic_energy_percent": {"Se": 64, "Sb": 36}}, {"branches": 1, "range_cm-1": [261, 264], "kinetic_energy_percent": {"Se": 99}}], "zero_point_energy_meV_per_atom": 22.5, "vibrational_free_energy_meV_per_atom": {"50 K": 21, "100 K": 14, "200 K": -13, "298 K": -52, "600 K": -216, "1000 K": -492}, "vibrational_entropy_J_per_K_mol_atoms": {"50 K": 7.7, "100 K": 18.5, "200 K": 33.3, "298 K": 42.8, "600 K": 59.9, "1000 K": 72.5}, "isochoric_heat_capacity_J_per_K_mol_atoms": {"50 K": 11.7, "100 K": 19.1, "200 K": 23.1, "298 K": 24.1, "600 K": 24.7, "1000 K": 24.9}, "isochoric_specific_heat_at_298_K_J_per_g_K": 0.258, "mean_on_site_force_constant_N_per_m": {"Sb": 102, "Se": 98}, "rms_displacement_along_one_axis_at_298_K_Å": null, "rms_displacement_along_one_axis_at_0_K_Å": null, "rms_displacement_by_axis_at_298_K_Å": null}, "structure": {"cell": {"a": 11.287, "b": 4.031, "c": 7.951, "beta": 109.73}, "sites": [["Sb", "4i", 0.1056, 0, 0.3264], ["Se", "4i", 0.3463, 0, 0.3961], ["Se", "4i", 0.389, 0, 0.927]], "relaxed_in": "r²SCAN+rVV10", "starting_structure": "a calculated one from the Alexandria database"}, "ground_state": {"method": "r²SCAN+rVV10", "program": "dft", "energy_above_hull_meV_per_atom": 10, "magnetic_order": "none"}, "notes_on_the_results": {"notes": ["No mode is imaginary at the wavevectors that were calculated. Between them the interpolation dips to 5i cm⁻¹ in a few modes, which is probably its own error. Calculated directly at q = (1/4, 0, −1/4), where it gave 4i, the lowest mode is 10 cm⁻¹.", "The optical frequencies at Γ are without the shift of the longitudinal modes, which takes none above the highest.", "The zone's boundary is listed only where a wave doubles the cell. The softest mode there has 64% of its kinetic energy on Se and 36% on Sb. Se moves furthest.", "The displacements are unsettled and may be far off, and the sums at 50 to 200 K are less sure than the rest, since they rest on the longest waves, which the interpolation makes too soft.", "The dispersion's lines are in the reciprocal axes of the conventional cell, and run from Γ up to the wave that doubles the primitive cell. A point with * is interpolated, which is least sure for the lowest branches, and can make a real mode imaginary. At ζ = 0 the longitudinal modes have their shift for that direction. Here the interpolation may well make the lowest modes too soft.", "The remaining notes are on the crystal's structure and ground state.", "The crystal lies 10 meV per atom above another structure of this formula, one built by analogy with a form of BiSe₂, in space group C2/m too but with its atoms arranged differently."]}, "run_times": {"this_property": ["r²SCAN+rVV10 single point, 14 runs (6 atoms): from 22 s to 48 s (both of those: 192 k-points) on 4 vCPUs (Intel Xeon), summing to 10 min.", "r²SCAN+rVV10 single point, 100 runs: from 8 s (12 atoms, 96 k-points) to 60 s (24 atoms, 48 k-points) on 16 vCPUs, summing to 39 min.", "r²SCAN DFPT permittivity and Born charges with their ground state (6 atoms, 144 k-points, 450-point k-mesh for the density and further k-points of its own for the field's response): 72 s on 16 vCPUs (AMD EPYC).", "phonopy, phonon spectrum and thermal properties from given force constants (6 atoms): 3 s on 4 vCPUs (Intel Xeon).", "phonopy, phonon density of states from given force constants (6 atoms): 2 s on 4 vCPUs (Intel Xeon).", "phonopy, phonon dispersion from given force constants (6 atoms): 3 s on 4 vCPUs (Intel Xeon).", "Together these used 11 vCPU-hours."]}}